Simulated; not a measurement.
{"formula": "Rb2MnSc2Te6", "space_group": "C2/m", "property": "magnetic ground state among collinear orders", "method": {"name": "r²SCAN+rVV10", "program": "dft", "known_error": "On metals of V to Ni other than oxides and halides in our tests, it told rightly whether a magnet has a net moment or is an antiferromagnet in 82 of 96, made strong magnets' net moments 14% too large on average, and gave moments to 13 of 22 that have no magnetic order. Its competing phases and elements may have used any of our builds. Put on one zero, their energies agreed within 0.13 meV per atom in nine of ten, but about one magnetic run in fifty ended in another state."}, "notes": ["The moments are spins alone, and a site's is that within a sphere whose radius is about 0.4 of its atom's shortest bond.", "A label such as Te1 counts that element's sites, in the structure's order.", "The values with spin–orbit coupling rest on a further run, with no atom moved and the spins started along c. All the others leave it out.", "The polarisation is averaged over about 0.1 eV.", "Moments that are too large can reverse the polarisation's sign, as they do in iron.", "In our tests, without rVV10, r²SCAN made most magnetic metals' net moments too large, a few by over half. A weak moment can be several times too large, and even a large one may not be real."], "caution": "Some of these results are doubtful; see the notes after them.", "values": {"magnetic_order": "ferromagnetic", "kind_of_order_is_decided_in_this_method": false, "net_moment_μB_per_formula_unit": 3.03, "magnetisation_T": 0.093, "site_moments_μB": {"Mn": 3.7, "Te1": -0.09, "Te2": -0.08}, "with_spin_orbit": {"sizes_of_spin_moments_μB": {"Mn": 3.74}, "net_spin_moment_μB_per_formula_unit": 3.16}, "without_it_on_the_same_k_points": {"sizes_of_spin_moments_μB": {"Mn": 3.73}, "net_spin_moment_μB_per_formula_unit": 3.03}, "list_of_orders": [{"order": "parallel spins", "energy_meV_per_magnetic_atom": 0}, {"order": "spins opposed in none of the Mn–Mn pairs at 7.13 Å and all at 8.99 Å", "energy_meV_per_magnetic_atom": 1.0}, {"order": "spins opposed in 1/3 of the Mn–Mn pairs at 7.13 Å and half at 8.99 Å", "energy_meV_per_magnetic_atom": 8.8}, {"order": "spins opposed in 2/3 of the Mn–Mn pairs at 7.13 Å and none at 8.99 Å", "energy_meV_per_magnetic_atom": 14.0}]}, "structure": {"cell": {"a": 7.131, "b": 12.337, "c": 8.989, "beta": 106.35}, "sites": [["Rb", "4g", 0, 0.1718, 0], ["Mn", "2c", 0, 0, 0.5], ["Sc", "4h", 0, 0.331, 0.5], ["Te", "4i", 0.2539, 0, 0.3154], ["Te", "8j", 0.2275, 0.1564, 0.6875]], "relaxed_in": "r²SCAN+rVV10", "starting_structure": "a calculated one from the Alexandria database"}, "ground_state": {"method": "r²SCAN+rVV10", "program": "dft", "energy_above_hull_meV_per_atom": 63}, "notes_on_the_results": {"notes": ["By their coarse meshes of k-points, the list's energies can be several meV off.", "The magnetic order is undecided, since the lowest states are too close to rank with confidence. One of them has opposed spins and no net moment, and the values are for another.", "This is the lowest state found from seven collinear starts. The list's distances and energies, per Mn, are from rougher runs with fewer k-points, on the structure relaxed from parallel spins. With the full k-points, and relaxed only where that promised a gain, the best other state lies 0.8 meV per Mn higher. The list leaves out further states, from +14.3 up.", "The minority spin has a gap of 0.86 eV, with the Fermi level within 0.05 eV of its lower edge.", "The ground state's bands, in r²SCAN+rVV10, touch or overlap only slightly, and that functional can close a real gap.", "Spin–orbit coupling takes the ground state's density of states at the Fermi level from 0.20 to 0.28 per eV per atom."]}}